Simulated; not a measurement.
{"material": "amorphous Ti₀.₈Ta₀.₂O₂.₁ on 4H-SiC", "family": "amorphous insulators on GaN and silicon carbide", "design": {"channel": "4H-SiC", "host": "Ti", "guest": "Ta", "share": 0.2, "nitrogen": 0}, "what": "one periodic stack of amorphous Ti₀.₈Ta₀.₂O₂.₁ and 4H-SiC(0001), with two interfaces", "formula": "Ta6Ti24C120H24O75Si120", "method": "Quenched from the melt with the learned potential PET-MAD, and partly relaxed in r²SCAN with the channel's inner planes held. The barriers use this stack's line-up, HSE06 edges for the channel, and dielectric-dependent PBE0 edges for the vibrating glass. The channel is two mirrored halves, whose backs are capped with hydrogen and face each other across a gap.", "check_against_measurements": {"summary": "Barriers for holes were compared with 18 photoemission values from three groups, mostly of simple oxides on GaN. A change of insulator within one group's values was 0.63 eV off, against 1.03 eV for predicting no change, but among the metal oxides alone it was hardly better than predicting no change. Barriers for electrons failed the same check (1.6 eV off, no better than no change), and oxynitrides, the interface's own dipole and the other properties are unchecked.", "properties": {"barrier for holes": {"bar": "missed, with an error in a change of 0.63 eV, where 0.5 was allowed and predicting no change gives 1.03", "least_change_taken_as_resolved": "0.65 eV"}}, "failed": {"barrier for electrons": "an error in a change of 1.63 eV, against a bar of 0.50 and 1.60 for predicting no change"}}, "known_limit": "Against 12 measured cases on GaN and SiC, ten of this method's conduction edges were within about 0.8 eV, as often high as low. MgO's was about 3 eV too low, and that of an oxide of Al and Ti 1.5 eV too high. So a change in the barrier for electrons between insulators was no better than predicting none.", "caveats": ["By our own rule, a cell is partly crystallised if its cations' strongest Bragg peak is over half a perfect crystal's. Glassy ones have 0.15 to 0.4 of it, and some lie between.", "The hybrid's gaps of these glasses can miss those of real films by about 2 eV either way. Silica's is 9.9 eV against a measured 8.9 (Afanas'ev and Stesmans, 2000), and MgO's barriers on GaN are 2.3 eV for holes and 0.1 for electrons, against a measured 1.2 and 2.8 (Supardan and colleagues, 2019)."], "quench_ps": 13.8, "partly_crystallised": false, "strongest_bragg_peak_of_the_cations": 0.385, "barriers_ev": {"electrons": -0.263, "holes": 1.993}, "r2scan_gap_at_one_k_point_ev": 1.995, "largest_force_left_ev_angstrom": 0.09, "structure_from_learned_potential": {"lattice_angstrom": [[9.228, 5.328, 0.0], [-9.228, 5.328, 0.0], [0.0, 0.0, 43.069]], "sites_fractional": [["Si", 0.9999, 0.5051, 0.6353], ["Si", 0.1659, 0.8413, 0.6365], ["Si", 0.9998, 0.0092, 0.6373], ["Si", 0.1675, 0.3401, 0.6372], ["Si", 0.3323, 0.6726, 0.636], ["Si", 0.3388, 0.1711, 0.6384], ["Si", 0.497, 0.5054, 0.6361], ["Si", 0.6606, 0.8395, 0.6376], ["Si", 0.4988, 0.0042, 0.6357], ["Si", 0.6705, 0.3413, 0.6352], ["Si", 0.8292, 0.6721, 0.637], ["Si", 0.8337, 0.1718, 0.6358], ["C", 0.1661, 0.673, 0.6221], ["C", 0.3335, 0.0055, 0.6215], ["C", 0.1709, 0.173, 0.6234], ["C", 0.331, 0.5045, 0.6216], ["C", 0.497, 0.8375, 0.6209], ["C", 0.501, 0.3387, 0.6225], ["C", 0.6634, 0.6721, 0.6224], ["C", 0.8313, 0.0034, 0.6222], ["C", 0.6672, 0.1716, 0.6218], ["C", 0.8344, 0.5076, 0.6212], ["C", 0.9972, 0.8392, 0.6229], ["C", 0.0011, 0.3374, 0.6214], ["Si", 0.1668, 0.6681, 0.578], ["Si", 0.3332, 0.001, 0.5779], ["Si", 0.1678, 0.1678, 0.5787], ["Si", 0.3327, 0.5006, 0.5779], ["Si", 0.4994, 0.8338, 0.5777], ["Si", 0.4997, 0.3339, 0.5782], ["Si", 0.666, 0.6678, 0.5783], ["Si", 0.8328, 0.0002, 0.5782], ["Si", 0.6668, 0.1672, 0.5778], ["Si", 0.8335, 0.5015, 0.5776], ["Si", 0.9992, 0.8344, 0.5784], ["Si", 0.0004, 0.3338, 0.5778], ["C", 0.1667, 0.5, 0.5633], ["C", 0.3333, 0.8333, 0.5633], ["C", 0.1667, 1.0, 0.5633], ["C", 0.3333, 0.3333, 0.5633], ["C", 0.5, 0.6667, 0.5633], ["C", 0.5, 0.1667, 0.5633], ["C", 0.6667, 0.5, 0.5633], ["C", 0.8333, 0.8333, 0.5633], ["C", 0.6667, 1.0, 0.5633], ["C", 0.8333, 0.3333, 0.5633], ["C", 0.0, 0.6667, 0.5633], ["C", 0.0, 0.1667, 0.5633], ["Si", 0.1667, 0.5, 0.5194], ["Si", 0.3333, 0.8333, 0.5194], ["Si", 0.1667, 1.0, 0.5194], ["Si", 0.3333, 0.3333, 0.5194], ["Si", 0.5, 0.6667, 0.5194], ["Si", 0.5, 0.1667, 0.5194], ["Si", 0.6667, 0.5, 0.5194], ["Si", 0.8333, 0.8333, 0.5194], ["Si", 0.6667, 1.0, 0.5194], ["Si", 0.8333, 0.3333, 0.5194], ["Si", 0.0, 0.6667, 0.5194], ["Si", 0.0, 0.1667, 0.5194], ["C", 0.1667, 0.6667, 0.5047], ["C", 0.3333, 0.0, 0.5047], ["C", 0.1667, 0.1667, 0.5047], ["C", 0.3333, 0.5, 0.5047], ["C", 0.5, 0.8333, 0.5047], ["C", 0.5, 0.3333, 0.5047], ["C", 0.6667, 0.6667, 0.5047], ["C", 0.8333, 0.0, 0.5047], ["C", 0.6667, 0.1667, 0.5047], ["C", 0.8333, 0.5, 0.5047], ["C", 0.0, 0.8333, 0.5047], ["C", 0.0, 0.3333, 0.5047], ["Si", 0.1667, 0.6667, 0.4609], ["Si", 0.3333, 0.0, 0.4609], ["Si", 0.1667, 0.1667, 0.4609], ["Si", 0.3333, 0.5, 0.4609], ["Si", 0.5, 0.8333, 0.4609], ["Si", 0.5, 0.3333, 0.4609], ["Si", 0.6667, 0.6667, 0.4609], ["Si", 0.8333, 0.0, 0.4609], ["Si", 0.6667, 0.1667, 0.4609], ["Si", 0.8333, 0.5, 0.4609], ["Si", 0.0, 0.8333, 0.4609], ["Si", 0.0, 0.3333, 0.4609], ["C", 1.0, 0.5, 0.4464], ["C", 0.1667, 0.8333, 0.4464], ["C", 0.0, 0.0, 0.4464], ["C", 0.1667, 0.3333, 0.4464], ["C", 0.3333, 0.6667, 0.4464], ["C", 0.3333, 0.1667, 0.4464], ["C", 0.5, 0.5, 0.4464], ["C", 0.6667, 0.8333, 0.4464], ["C", 0.5, 1.0, 0.4464], ["C", 0.6667, 0.3333, 0.4464], ["C", 0.8333, 0.6667, 0.4464], ["C", 0.8333, 0.1667, 0.4464], ["Si", 1.0, 0.5, 0.4024], ["Si", 0.1667, 0.8333, 0.4024], ["Si", 0.0, 0.0, 0.4024], ["Si", 0.1667, 0.3333, 0.4024], ["Si", 0.3333, 0.6667, 0.4024], ["Si", 0.3333, 0.1667, 0.4024], ["Si", 0.5, 0.5, 0.4024], ["Si", 0.6667, 0.8333, 0.4024], ["Si", 0.5, 1.0, 0.4024], ["Si", 0.6667, 0.3333, 0.4024], ["Si", 0.8333, 0.6667, 0.4024], ["Si", 0.8333, 0.1667, 0.4024], ["C", 0.1667, 0.6667, 0.3878], ["C", 0.3333, 0.0, 0.3878], ["C", 0.1667, 0.1667, 0.3878], ["C", 0.3333, 0.5, 0.3878], ["C", 0.5, 0.8333, 0.3878], ["C", 0.5, 0.3333, 0.3878], ["C", 0.6667, 0.6667, 0.3878], ["C", 0.8333, 0.0, 0.3878], ["C", 0.6667, 0.1667, 0.3878], ["C", 0.8333, 0.5, 0.3878], ["C", 0.0, 0.8333, 0.3878], ["C", 0.0, 0.3333, 0.3878], ["H", 0.1667, 0.6667, 0.363], ["H", 0.3333, 0.0, 0.363], ["H", 0.1667, 0.1667, 0.363], ["H", 0.3333, 0.5, 0.363], ["H", 0.5, 0.8333, 0.363], ["H", 0.5, 0.3333, 0.363], ["H", 0.6667, 0.6667, 0.363], ["H", 0.8333, 0.0, 0.363], ["H", 0.6667, 0.1667, 0.363], ["H", 0.8333, 0.5, 0.363], ["H", 0.0, 0.8333, 0.363], ["H", 0.0, 0.3333, 0.363], ["Si", 0.999, 0.5007, 0.0002], ["Si", 0.165, 0.8347, 0.0], ["Si", 0.9971, 0.997, 0.0005], ["Si", 0.1653, 0.3304, 0.0005], ["Si", 0.3332, 0.6643, 0.9997], ["Si", 0.3303, 0.1645, 0.0003], ["Si", 0.5006, 0.5026, 0.9995], ["Si", 0.6651, 0.8332, 0.0004], ["Si", 0.4982, 0.0, 0.998], ["Si", 0.6665, 0.3328, 0.9999], ["Si", 0.8317, 0.6647, 0.0008], ["Si", 0.839, 0.1698, 0.9974], ["C", 0.1672, 0.6677, 0.0135], ["C", 0.3336, 1.0, 0.0145], ["C", 0.1644, 0.1636, 0.0152], ["C", 0.3327, 0.4981, 0.0146], ["C", 0.4981, 0.8339, 0.0141], ["C", 0.4986, 0.3331, 0.0133], ["C", 0.6667, 0.6668, 0.015], ["C", 0.8326, 0.001, 0.0138], ["C", 0.668, 0.1655, 0.0127], ["C", 0.8319, 0.4991, 0.0153], ["C", 0.9977, 0.8313, 0.0151], ["C", 0.0004, 0.3347, 0.0146], ["Si", 0.167, 0.6669, 0.058], ["Si", 0.3336, 0.9999, 0.0583], ["Si", 0.1662, 0.166, 0.0586], ["Si", 0.3333, 0.4997, 0.0583], ["Si", 0.4995, 0.8338, 0.0581], ["Si", 0.4997, 0.3334, 0.058], ["Si", 0.6666, 0.6667, 0.0586], ["Si", 0.8333, 0.0006, 0.058], ["Si", 0.6672, 0.1662, 0.0575], ["Si", 0.833, 0.4997, 0.0586], ["Si", 0.9995, 0.833, 0.0586], ["Si", 0.9997, 0.3334, 0.0582], ["C", 0.1667, 0.5, 0.073], ["C", 0.3333, 0.8333, 0.073], ["C", 0.1667, 1.0, 0.073], ["C", 0.3333, 0.3333, 0.073], ["C", 0.5, 0.6667, 0.073], ["C", 0.5, 0.1667, 0.073], ["C", 0.6667, 0.5, 0.073], ["C", 0.8333, 0.8333, 0.073], ["C", 0.6667, 1.0, 0.073], ["C", 0.8333, 0.3333, 0.073], ["C", 0.0, 0.6667, 0.073], ["C", 0.0, 0.1667, 0.073], ["Si", 0.1667, 0.5, 0.1169], ["Si", 0.3333, 0.8333, 0.1169], ["Si", 0.1667, 1.0, 0.1169], ["Si", 0.3333, 0.3333, 0.1169], ["Si", 0.5, 0.6667, 0.1169], ["Si", 0.5, 0.1667, 0.1169], ["Si", 0.6667, 0.5, 0.1169], ["Si", 0.8333, 0.8333, 0.1169], ["Si", 0.6667, 1.0, 0.1169], ["Si", 0.8333, 0.3333, 0.1169], ["Si", 0.0, 0.6667, 0.1169], ["Si", 0.0, 0.1667, 0.1169], ["C", 0.1667, 0.6667, 0.1316], ["C", 0.3333, 0.0, 0.1316], ["C", 0.1667, 0.1667, 0.1316], ["C", 0.3333, 0.5, 0.1316], ["C", 0.5, 0.8333, 0.1316], ["C", 0.5, 0.3333, 0.1316], ["C", 0.6667, 0.6667, 0.1316], ["C", 0.8333, 0.0, 0.1316], ["C", 0.6667, 0.1667, 0.1316], ["C", 0.8333, 0.5, 0.1316], ["C", 0.0, 0.8333, 0.1316], ["C", 0.0, 0.3333, 0.1316], ["Si", 0.1667, 0.6667, 0.1754], ["Si", 0.3333, 0.0, 0.1754], ["Si", 0.1667, 0.1667, 0.1754], ["Si", 0.3333, 0.5, 0.1754], ["Si", 0.5, 0.8333, 0.1754], ["Si", 0.5, 0.3333, 0.1754], ["Si", 0.6667, 0.6667, 0.1754], ["Si", 0.8333, 0.0, 0.1754], ["Si", 0.6667, 0.1667, 0.1754], ["Si", 0.8333, 0.5, 0.1754], ["Si", 0.0, 0.8333, 0.1754], ["Si", 0.0, 0.3333, 0.1754], ["C", 1.0, 0.5, 0.1899], ["C", 0.1667, 0.8333, 0.1899], ["C", 0.0, 0.0, 0.1899], ["C", 0.1667, 0.3333, 0.1899], ["C", 0.3333, 0.6667, 0.1899], ["C", 0.3333, 0.1667, 0.1899], ["C", 0.5, 0.5, 0.1899], ["C", 0.6667, 0.8333, 0.1899], ["C", 0.5, 1.0, 0.1899], ["C", 0.6667, 0.3333, 0.1899], ["C", 0.8333, 0.6667, 0.1899], ["C", 0.8333, 0.1667, 0.1899], ["Si", 1.0, 0.5, 0.2338], ["Si", 0.1667, 0.8333, 0.2338], ["Si", 0.0, 0.0, 0.2338], ["Si", 0.1667, 0.3333, 0.2338], ["Si", 0.3333, 0.6667, 0.2338], ["Si", 0.3333, 0.1667, 0.2338], ["Si", 0.5, 0.5, 0.2338], ["Si", 0.6667, 0.8333, 0.2338], ["Si", 0.5, 1.0, 0.2338], ["Si", 0.6667, 0.3333, 0.2338], ["Si", 0.8333, 0.6667, 0.2338], ["Si", 0.8333, 0.1667, 0.2338], ["C", 0.1667, 0.6667, 0.2485], ["C", 0.3333, 0.0, 0.2485], ["C", 0.1667, 0.1667, 0.2485], ["C", 0.3333, 0.5, 0.2485], ["C", 0.5, 0.8333, 0.2485], ["C", 0.5, 0.3333, 0.2485], ["C", 0.6667, 0.6667, 0.2485], ["C", 0.8333, 0.0, 0.2485], ["C", 0.6667, 0.1667, 0.2485], ["C", 0.8333, 0.5, 0.2485], ["C", 0.0, 0.8333, 0.2485], ["C", 0.0, 0.3333, 0.2485], ["H", 0.1667, 0.6667, 0.2733], ["H", 0.3333, 0.0, 0.2733], ["H", 0.1667, 0.1667, 0.2733], ["H", 0.3333, 0.5, 0.2733], ["H", 0.5, 0.8333, 0.2733], ["H", 0.5, 0.3333, 0.2733], ["H", 0.6667, 0.6667, 0.2733], ["H", 0.8333, 0.0, 0.2733], ["H", 0.6667, 0.1667, 0.2733], ["H", 0.8333, 0.5, 0.2733], ["H", 0.0, 0.8333, 0.2733], ["H", 0.0, 0.3333, 0.2733], ["O", 0.3968, 0.5584, 0.9039], ["Ti", 0.532, 0.2692, 0.7063], ["O", 0.7587, 0.9239, 0.785], ["O", 0.5842, 0.793, 0.8532], ["O", 0.3617, 0.1704, 0.6769], ["O", 0.9936, 0.8569, 0.9069], ["O", 0.6281, 0.0161, 0.9009], ["Ti", 0.429, 0.1538, 0.7799], ["O", 0.4955, 0.0012, 0.6736], ["O", 0.7982, 0.5677, 0.9053], ["O", 0.7594, 0.7686, 0.7374], ["O", 0.6729, 0.7515, 0.9077], ["O", 0.0914, 0.9348, 0.732], ["O", 0.2973, 0.2385, 0.8627], ["Ti", 0.3485, 0.5184, 0.6996], ["O", 0.1254, 0.6671, 0.795], ["O", 0.45, 0.8051, 0.7877], ["Ti", 0.0229, 0.2366, 0.9312], ["Ti", 0.148, 0.434, 0.8282], ["O", 0.8469, 0.1846, 0.6741], ["O", 0.5088, 0.526, 0.9614], ["O", 0.3452, 0.656, 0.9619], ["Ti", 0.8164, 0.7306, 0.9232], ["O", 0.0031, 0.0435, 0.6748], ["O", 0.6158, 0.1642, 0.7778], ["Ta", 0.4881, 0.2792, 0.8626], ["O", 0.2591, 0.9526, 0.9053], ["O", 0.8856, 0.9762, 0.8443], ["O", 0.1059, 0.4058, 0.9112], ["O", 0.6545, 0.8206, 0.9628], ["O", 0.1678, 0.8615, 0.6738], ["O", 0.1587, 0.8531, 0.9626], ["O", 0.2619, 0.5864, 0.8605], ["O", 0.7344, 0.1105, 0.8395], ["O", 0.3642, 0.2809, 0.7836], ["Ta", 0.5893, 0.7871, 0.7628], ["O", 0.8605, 0.2191, 0.7878], ["O", 0.9447, 0.3163, 0.7265], ["O", 0.038, 0.0697, 0.7854], ["O", 0.498, 0.1752, 0.8956], ["Ta", 0.4629, 0.5952, 0.8613], ["O", 0.6871, 0.2447, 0.7228], ["O", 0.0797, 0.6427, 0.8944], ["O", 0.3602, 0.4872, 0.8253], ["Ti", 0.3421, 0.4348, 0.7779], ["Ti", 0.7519, 0.6174, 0.7148], ["O", 0.3303, 0.8585, 0.7212], ["Ti", 0.9409, 0.6328, 0.8038], ["Ti", 0.0844, 0.1213, 0.8682], ["O", 0.1666, 0.429, 0.7874], ["Ti", 0.2981, 0.8209, 0.8033], ["O", 0.6224, 0.9634, 0.7351], ["O", 0.2915, 0.9718, 0.7869], ["O", 0.9921, 0.4988, 0.6728], ["O", 0.9981, 0.9894, 0.9621], ["Ti", 0.5039, 0.6708, 0.9397], ["O", 0.1567, 0.3135, 0.9631], ["O", 0.6373, 0.8484, 0.6746], ["Ta", 0.7328, 0.9868, 0.8697], ["O", 0.9041, 0.0708, 0.733], ["O", 0.068, 0.2396, 0.8372], ["O", 0.9882, 0.5049, 0.9624], ["O", 0.6745, 0.3417, 0.9619], ["O", 0.5844, 0.442, 0.7226], ["O", 0.9116, 0.1048, 0.8936], ["O", 0.1148, 0.9791, 0.853], ["O", 0.2985, 0.4156, 0.7345], ["O", 0.4702, 0.6927, 0.7241], ["O", 0.3763, 0.7914, 0.9114], ["O", 0.6822, 0.3496, 0.6733], ["Ti", 0.2275, 0.6005, 0.9023], ["O", 0.8664, 0.1825, 0.9598], ["O", 0.3107, 0.1477, 0.9622], ["O", 0.4901, 0.0039, 0.9599], ["O", 0.8106, 0.6697, 0.6747], ["O", 0.9526, 0.6759, 0.8471], ["Ti", 0.4968, 0.8628, 0.7009], ["O", 0.7975, 0.4482, 0.7948], ["Ti", 0.2529, 0.9625, 0.7095], ["Ti", 0.7257, 0.2703, 0.8133], ["O", 0.1687, 0.3503, 0.6764], ["O", 0.3367, 0.6708, 0.6744], ["O", 0.1435, 0.1531, 0.9123], ["O", 0.7129, 0.3654, 0.8527], ["O", 0.4041, 0.137, 0.7345], ["Ti", 0.8628, 0.4008, 0.7037], ["O", 0.5049, 0.1976, 0.8235], ["O", 0.5584, 0.488, 0.8649], ["O", 0.9259, 0.7688, 0.7838], ["O", 0.8296, 0.6549, 0.9623], ["Ti", 0.4614, 0.9895, 0.9177], ["O", 0.4777, 0.5012, 0.6743], ["O", 0.2748, 0.8439, 0.8454], ["O", 0.8748, 0.555, 0.7253], ["Ta", 0.1247, 0.8263, 0.871], ["Ti", 0.8855, 0.4791, 0.872], ["Ti", 0.908, 0.0844, 0.8083], ["O", 0.9784, 0.4365, 0.8411], ["Ti", 0.8287, 0.4605, 0.9382], ["O", 0.5257, 0.5987, 0.7767], ["Ti", 0.9868, 0.1779, 0.6989], ["Ti", 0.9489, 0.9195, 0.757], ["O", 0.8456, 0.3618, 0.9064], ["Ti", 0.7694, 0.1585, 0.7486], ["Ta", 0.1607, 0.0063, 0.9367]]}, "structure_after_r2scan": {"lattice_angstrom": [[9.228, 5.328, 0.0], [-9.228, 5.328, 0.0], [0.0, 0.0, 43.069]], "sites_fractional": [["Si", 0.9999, 0.5013, 0.6354], ["Si", 0.1662, 0.8372, 0.6365], ["Si", 0.0006, 0.0051, 0.6371], ["Si", 0.1673, 0.336, 0.6367], ["Si", 0.3329, 0.6681, 0.636], ["Si", 0.3392, 0.1678, 0.638], ["Si", 0.4982, 0.5018, 0.6358], ["Si", 0.6618, 0.8359, 0.6371], ["Si", 0.4982, 0.9996, 0.6363], ["Si", 0.6708, 0.3371, 0.6353], ["Si", 0.8296, 0.6677, 0.6368], ["Si", 0.8348, 0.1685, 0.6358], ["C", 0.1665, 0.6693, 0.6223], ["C", 0.3338, 0.0018, 0.6217], ["C", 0.171, 0.1696, 0.6232], ["C", 0.3318, 0.5009, 0.6215], ["C", 0.4975, 0.8344, 0.6211], ["C", 0.502, 0.3358, 0.6224], ["C", 0.6644, 0.6693, 0.6223], ["C", 0.8322, 0.0005, 0.6222], ["C", 0.6669, 0.1673, 0.6222], ["C", 0.8346, 0.5039, 0.6213], ["C", 0.9978, 0.8356, 0.623], ["C", 0.0011, 0.3345, 0.6213], ["Si", 0.1668, 0.6673, 0.5781], ["Si", 0.3334, 0.0003, 0.578], ["Si", 0.1679, 0.1671, 0.5785], ["Si", 0.3327, 0.4999, 0.5778], ["Si", 0.4993, 0.8334, 0.5777], ["Si", 0.5, 0.3335, 0.5781], ["Si", 0.6661, 0.6672, 0.5782], ["Si", 0.8329, 0.9997, 0.5782], ["Si", 0.6666, 0.1663, 0.578], ["Si", 0.8335, 0.5008, 0.5777], ["Si", 0.9993, 0.8337, 0.5784], ["Si", 0.0004, 0.3333, 0.5777], ["C", 0.1667, 0.5, 0.5633], ["C", 0.3333, 0.8333, 0.5633], ["C", 0.1667, 1.0, 0.5633], ["C", 0.3333, 0.3333, 0.5633], ["C", 0.5, 0.6667, 0.5633], ["C", 0.5, 0.1667, 0.5633], ["C", 0.6667, 0.5, 0.5633], ["C", 0.8333, 0.8333, 0.5633], ["C", 0.6667, 1.0, 0.5633], ["C", 0.8333, 0.3333, 0.5633], ["C", 0.0, 0.6667, 0.5633], ["C", 0.0, 0.1667, 0.5633], ["Si", 0.1667, 0.5, 0.5194], ["Si", 0.3333, 0.8333, 0.5194], ["Si", 0.1667, 1.0, 0.5194], ["Si", 0.3333, 0.3333, 0.5194], ["Si", 0.5, 0.6667, 0.5194], ["Si", 0.5, 0.1667, 0.5194], ["Si", 0.6667, 0.5, 0.5194], ["Si", 0.8333, 0.8333, 0.5194], ["Si", 0.6667, 1.0, 0.5194], ["Si", 0.8333, 0.3333, 0.5194], ["Si", 0.0, 0.6667, 0.5194], ["Si", 0.0, 0.1667, 0.5194], ["C", 0.1667, 0.6667, 0.5047], ["C", 0.3333, 0.0, 0.5047], ["C", 0.1667, 0.1667, 0.5047], ["C", 0.3333, 0.5, 0.5047], ["C", 0.5, 0.8333, 0.5047], ["C", 0.5, 0.3333, 0.5047], ["C", 0.6667, 0.6667, 0.5047], ["C", 0.8333, 0.0, 0.5047], ["C", 0.6667, 0.1667, 0.5047], ["C", 0.8333, 0.5, 0.5047], ["C", 0.0, 0.8333, 0.5047], ["C", 0.0, 0.3333, 0.5047], ["Si", 0.1667, 0.6667, 0.4609], ["Si", 0.3333, 0.0, 0.4609], ["Si", 0.1667, 0.1667, 0.4609], ["Si", 0.3333, 0.5, 0.4609], ["Si", 0.5, 0.8333, 0.4609], ["Si", 0.5, 0.3333, 0.4609], ["Si", 0.6667, 0.6667, 0.4609], ["Si", 0.8333, 0.0, 0.4609], ["Si", 0.6667, 0.1667, 0.4609], ["Si", 0.8333, 0.5, 0.4609], ["Si", 0.0, 0.8333, 0.4609], ["Si", 0.0, 0.3333, 0.4609], ["C", 1.0, 0.5, 0.4464], ["C", 0.1667, 0.8333, 0.4464], ["C", 0.0, 0.0, 0.4464], ["C", 0.1667, 0.3333, 0.4464], ["C", 0.3333, 0.6667, 0.4464], ["C", 0.3333, 0.1667, 0.4464], ["C", 0.5, 0.5, 0.4464], ["C", 0.6667, 0.8333, 0.4464], ["C", 0.5, 1.0, 0.4464], ["C", 0.6667, 0.3333, 0.4464], ["C", 0.8333, 0.6667, 0.4464], ["C", 0.8333, 0.1667, 0.4464], ["Si", 1.0, 0.5, 0.4024], ["Si", 0.1667, 0.8333, 0.4024], ["Si", 0.0, 0.0, 0.4024], ["Si", 0.1667, 0.3333, 0.4024], ["Si", 0.3333, 0.6667, 0.4024], ["Si", 0.3333, 0.1667, 0.4024], ["Si", 0.5, 0.5, 0.4024], ["Si", 0.6667, 0.8333, 0.4024], ["Si", 0.5, 1.0, 0.4024], ["Si", 0.6667, 0.3333, 0.4024], ["Si", 0.8333, 0.6667, 0.4024], ["Si", 0.8333, 0.1667, 0.4024], ["C", 0.1667, 0.6667, 0.3878], ["C", 0.3333, 0.0, 0.3878], ["C", 0.1667, 0.1667, 0.3878], ["C", 0.3333, 0.5, 0.3878], ["C", 0.5, 0.8333, 0.3878], ["C", 0.5, 0.3333, 0.3878], ["C", 0.6667, 0.6667, 0.3878], ["C", 0.8333, 0.0, 0.3878], ["C", 0.6667, 0.1667, 0.3878], ["C", 0.8333, 0.5, 0.3878], ["C", 0.0, 0.8333, 0.3878], ["C", 0.0, 0.3333, 0.3878], ["H", 0.1667, 0.6667, 0.363], ["H", 0.3333, 0.0, 0.363], ["H", 0.1667, 0.1667, 0.363], ["H", 0.3333, 0.5, 0.363], ["H", 0.5, 0.8333, 0.363], ["H", 0.5, 0.3333, 0.363], ["H", 0.6667, 0.6667, 0.363], ["H", 0.8333, 0.0, 0.363], ["H", 0.6667, 0.1667, 0.363], ["H", 0.8333, 0.5, 0.363], ["H", 0.0, 0.8333, 0.363], ["H", 0.0, 0.3333, 0.363], ["Si", 0.9994, 0.499, 0.0004], ["Si", 0.1656, 0.8325, 0.0007], ["Si", 0.9991, 0.9961, 0.0003], ["Si", 0.1664, 0.3287, 0.0007], ["Si", 0.333, 0.6623, 0.0005], ["Si", 0.3315, 0.163, 0.0005], ["Si", 0.5009, 0.5021, 0.9993], ["Si", 0.6652, 0.8317, 0.0003], ["Si", 0.4986, 0.9975, 0.9983], ["Si", 0.667, 0.3314, 0.9998], ["Si", 0.8324, 0.6637, 0.0005], ["Si", 0.8399, 0.1674, 0.9976], ["C", 0.1672, 0.6658, 0.0139], ["C", 0.3346, 0.9986, 0.0146], ["C", 0.1657, 0.1625, 0.0152], ["C", 0.333, 0.4964, 0.0148], ["C", 0.4987, 0.8323, 0.0143], ["C", 0.4994, 0.3326, 0.013], ["C", 0.6675, 0.6661, 0.0147], ["C", 0.8334, 0.9989, 0.0135], ["C", 0.6685, 0.164, 0.0124], ["C", 0.8323, 0.498, 0.0151], ["C", 0.9981, 0.8301, 0.015], ["C", 0.0012, 0.3331, 0.0144], ["Si", 0.1669, 0.6665, 0.0582], ["Si", 0.3338, 0.9997, 0.0583], ["Si", 0.1663, 0.1656, 0.0586], ["Si", 0.3333, 0.4992, 0.0584], ["Si", 0.4997, 0.8335, 0.0582], ["Si", 0.4997, 0.3334, 0.0579], ["Si", 0.6668, 0.6665, 0.0584], ["Si", 0.8333, 0.0, 0.058], ["Si", 0.6673, 0.1659, 0.0575], ["Si", 0.833, 0.4996, 0.0586], ["Si", 0.9993, 0.8327, 0.0586], ["Si", 0.9998, 0.3331, 0.0582], ["C", 0.1667, 0.5, 0.073], ["C", 0.3333, 0.8333, 0.073], ["C", 0.1667, 1.0, 0.073], ["C", 0.3333, 0.3333, 0.073], ["C", 0.5, 0.6667, 0.073], ["C", 0.5, 0.1667, 0.073], ["C", 0.6667, 0.5, 0.073], ["C", 0.8333, 0.8333, 0.073], ["C", 0.6667, 1.0, 0.073], ["C", 0.8333, 0.3333, 0.073], ["C", 0.0, 0.6667, 0.073], ["C", 0.0, 0.1667, 0.073], ["Si", 0.1667, 0.5, 0.1169], ["Si", 0.3333, 0.8333, 0.1169], ["Si", 0.1667, 1.0, 0.1169], ["Si", 0.3333, 0.3333, 0.1169], ["Si", 0.5, 0.6667, 0.1169], ["Si", 0.5, 0.1667, 0.1169], ["Si", 0.6667, 0.5, 0.1169], ["Si", 0.8333, 0.8333, 0.1169], ["Si", 0.6667, 1.0, 0.1169], ["Si", 0.8333, 0.3333, 0.1169], ["Si", 0.0, 0.6667, 0.1169], ["Si", 0.0, 0.1667, 0.1169], ["C", 0.1667, 0.6667, 0.1316], ["C", 0.3333, 0.0, 0.1316], ["C", 0.1667, 0.1667, 0.1316], ["C", 0.3333, 0.5, 0.1316], ["C", 0.5, 0.8333, 0.1316], ["C", 0.5, 0.3333, 0.1316], ["C", 0.6667, 0.6667, 0.1316], ["C", 0.8333, 0.0, 0.1316], ["C", 0.6667, 0.1667, 0.1316], ["C", 0.8333, 0.5, 0.1316], ["C", 0.0, 0.8333, 0.1316], ["C", 0.0, 0.3333, 0.1316], ["Si", 0.1667, 0.6667, 0.1754], ["Si", 0.3333, 0.0, 0.1754], ["Si", 0.1667, 0.1667, 0.1754], ["Si", 0.3333, 0.5, 0.1754], ["Si", 0.5, 0.8333, 0.1754], ["Si", 0.5, 0.3333, 0.1754], ["Si", 0.6667, 0.6667, 0.1754], ["Si", 0.8333, 0.0, 0.1754], ["Si", 0.6667, 0.1667, 0.1754], ["Si", 0.8333, 0.5, 0.1754], ["Si", 0.0, 0.8333, 0.1754], ["Si", 0.0, 0.3333, 0.1754], ["C", 1.0, 0.5, 0.1899], ["C", 0.1667, 0.8333, 0.1899], ["C", 0.0, 0.0, 0.1899], ["C", 0.1667, 0.3333, 0.1899], ["C", 0.3333, 0.6667, 0.1899], ["C", 0.3333, 0.1667, 0.1899], ["C", 0.5, 0.5, 0.1899], ["C", 0.6667, 0.8333, 0.1899], ["C", 0.5, 1.0, 0.1899], ["C", 0.6667, 0.3333, 0.1899], ["C", 0.8333, 0.6667, 0.1899], ["C", 0.8333, 0.1667, 0.1899], ["Si", 1.0, 0.5, 0.2338], ["Si", 0.1667, 0.8333, 0.2338], ["Si", 0.0, 0.0, 0.2338], ["Si", 0.1667, 0.3333, 0.2338], ["Si", 0.3333, 0.6667, 0.2338], ["Si", 0.3333, 0.1667, 0.2338], ["Si", 0.5, 0.5, 0.2338], ["Si", 0.6667, 0.8333, 0.2338], ["Si", 0.5, 1.0, 0.2338], ["Si", 0.6667, 0.3333, 0.2338], ["Si", 0.8333, 0.6667, 0.2338], ["Si", 0.8333, 0.1667, 0.2338], ["C", 0.1667, 0.6667, 0.2485], ["C", 0.3333, 0.0, 0.2485], ["C", 0.1667, 0.1667, 0.2485], ["C", 0.3333, 0.5, 0.2485], ["C", 0.5, 0.8333, 0.2485], ["C", 0.5, 0.3333, 0.2485], ["C", 0.6667, 0.6667, 0.2485], ["C", 0.8333, 0.0, 0.2485], ["C", 0.6667, 0.1667, 0.2485], ["C", 0.8333, 0.5, 0.2485], ["C", 0.0, 0.8333, 0.2485], ["C", 0.0, 0.3333, 0.2485], ["H", 0.1667, 0.6667, 0.2733], ["H", 0.3333, 0.0, 0.2733], ["H", 0.1667, 0.1667, 0.2733], ["H", 0.3333, 0.5, 0.2733], ["H", 0.5, 0.8333, 0.2733], ["H", 0.5, 0.3333, 0.2733], ["H", 0.6667, 0.6667, 0.2733], ["H", 0.8333, 0.0, 0.2733], ["H", 0.6667, 0.1667, 0.2733], ["H", 0.8333, 0.5, 0.2733], ["H", 0.0, 0.8333, 0.2733], ["H", 0.0, 0.3333, 0.2733], ["O", 0.4123, 0.5552, 0.9032], ["Ti", 0.5281, 0.2459, 0.7054], ["O", 0.7595, 0.8884, 0.786], ["O", 0.5838, 0.7665, 0.8519], ["O", 0.3645, 0.1671, 0.6763], ["O", 0.0014, 0.8448, 0.9072], ["O", 0.6315, 0.006, 0.9003], ["Ti", 0.4282, 0.1237, 0.7797], ["O", 0.4927, 0.9916, 0.6747], ["O", 0.8006, 0.56, 0.9046], ["O", 0.7591, 0.7438, 0.7376], ["O", 0.6995, 0.7778, 0.9055], ["O", 0.0895, 0.9107, 0.7332], ["O", 0.3, 0.2218, 0.8618], ["Ti", 0.3466, 0.5038, 0.6989], ["O", 0.1355, 0.6302, 0.7987], ["O", 0.4546, 0.781, 0.7886], ["Ti", 0.0254, 0.2207, 0.9324], ["Ti", 0.1463, 0.4113, 0.8257], ["O", 0.8504, 0.1797, 0.6744], ["O", 0.5084, 0.5286, 0.9613], ["O", 0.3441, 0.6524, 0.9626], ["Ti", 0.8215, 0.7249, 0.9218], ["O", 0.004, 0.0348, 0.6748], ["O", 0.6144, 0.1406, 0.7776], ["Ta", 0.491, 0.2593, 0.8619], ["O", 0.2634, 0.9369, 0.9059], ["O", 0.8892, 0.9518, 0.8461], ["O", 0.1096, 0.3904, 0.9112], ["O", 0.6518, 0.8203, 0.9623], ["O", 0.1676, 0.8513, 0.6739], ["O", 0.1591, 0.8469, 0.9631], ["O", 0.2606, 0.5597, 0.8601], ["O", 0.7354, 0.0783, 0.8398], ["O", 0.3656, 0.2539, 0.783], ["Ta", 0.5894, 0.7615, 0.7624], ["O", 0.8555, 0.1871, 0.7881], ["O", 0.9459, 0.3034, 0.7271], ["O", 0.033, 0.039, 0.7866], ["O", 0.4988, 0.1619, 0.8962], ["Ta", 0.4606, 0.5717, 0.8596], ["O", 0.6857, 0.2217, 0.722], ["O", 0.0857, 0.6273, 0.8949], ["O", 0.3551, 0.4652, 0.8227], ["Ti", 0.339, 0.4047, 0.7763], ["Ti", 0.7419, 0.5925, 0.7134], ["O", 0.3261, 0.8321, 0.7215], ["Ti", 0.9489, 0.6006, 0.8049], ["Ti", 0.0891, 0.1053, 0.868], ["O", 0.1586, 0.3889, 0.7853], ["Ti", 0.3043, 0.7947, 0.8053], ["O", 0.6219, 0.9411, 0.7358], ["O", 0.2919, 0.9389, 0.7871], ["O", 0.9914, 0.4903, 0.6731], ["O", 0.0057, 0.9922, 0.9616], ["Ti", 0.5002, 0.6739, 0.9399], ["O", 0.1602, 0.309, 0.9633], ["O", 0.6398, 0.8425, 0.6745], ["Ta", 0.736, 0.9564, 0.8728], ["O", 0.9018, 0.0567, 0.7327], ["O", 0.0671, 0.2183, 0.8371], ["O", 0.9895, 0.502, 0.9625], ["O", 0.6749, 0.3387, 0.9617], ["O", 0.5749, 0.4151, 0.7225], ["O", 0.9165, 0.0895, 0.8943], ["O", 0.1211, 0.9613, 0.8528], ["O", 0.2983, 0.3947, 0.7329], ["O", 0.47, 0.6749, 0.7237], ["O", 0.3844, 0.7762, 0.9123], ["O", 0.6833, 0.3404, 0.6735], ["Ti", 0.2295, 0.5802, 0.9017], ["O", 0.8694, 0.1764, 0.9598], ["O", 0.3148, 0.1435, 0.9623], ["O", 0.49, 0.9958, 0.9598], ["O", 0.8103, 0.6597, 0.6746], ["O", 0.9587, 0.6554, 0.8474], ["Ti", 0.4979, 0.8474, 0.7006], ["O", 0.8045, 0.4186, 0.7962], ["Ti", 0.2504, 0.9377, 0.7107], ["Ti", 0.723, 0.2353, 0.8145], ["O", 0.1693, 0.3433, 0.6759], ["O", 0.3406, 0.6635, 0.6744], ["O", 0.1516, 0.1437, 0.9118], ["O", 0.7135, 0.3391, 0.8533], ["O", 0.4021, 0.1105, 0.7342], ["Ti", 0.8609, 0.3826, 0.7031], ["O", 0.5033, 0.1686, 0.8238], ["O", 0.5601, 0.4681, 0.8632], ["O", 0.9358, 0.7367, 0.7838], ["O", 0.8313, 0.6536, 0.9617], ["Ti", 0.4646, 0.9756, 0.9178], ["O", 0.4826, 0.4971, 0.6742], ["O", 0.2844, 0.8275, 0.8472], ["O", 0.8643, 0.5322, 0.725], ["Ta", 0.1303, 0.8105, 0.8715], ["Ti", 0.8871, 0.4596, 0.872], ["Ti", 0.8992, 0.0514, 0.8096], ["O", 0.9788, 0.4132, 0.8419], ["Ti", 0.8305, 0.4558, 0.9385], ["O", 0.5217, 0.5711, 0.7748], ["Ti", 0.9883, 0.1669, 0.6993], ["Ti", 0.9466, 0.8864, 0.7591], ["O", 0.8487, 0.3526, 0.9076], ["Ti", 0.7719, 0.1389, 0.748], ["Ta", 0.1684, 0.0, 0.9371]]}, "definitions": "The barrier for holes is the channel's valence edge less the insulator's, and that for electrons is the insulator's conduction edge less the channel's. By our own rule, the glass's valence edge passes over one filled level for every 20 anions, which in oxides usually puts it 0.2 to 0.7 eV under the highest, and with nitrogen can put it further. Its conduction edge passes over up to as many empty levels that are spread over fewer than ten atoms.", "run_times": ["r²SCAN and HSE06 on the channel's crystal (8 atoms): 8 s on 16 vCPUs (Intel Xeon).", "melt, quench and vibrations of the glass with PET-MAD, 6 runs (93 atoms): 1,829 to 2,070 s each on 4 vCPUs (AMD EPYC).", "r²SCAN relaxation of the glass in the DFT code, 6 runs (93 atoms): 192 to 493 s each on 16 vCPUs (AMD EPYC, Intel Xeon).", "levels of the glass in the DFT code, once with HSE06 and twice with dielectric-dependent PBE0, 6 runs (93 atoms): 245 to 669 s each on 16 vCPUs (AMD EPYC, Intel Xeon).", "melt and quench of the insulator on the channel with PET-MAD, 10 runs (273 atoms): 1,350 to 2,821 s each on 16 vCPUs (AMD EPYC).", "r²SCAN relaxation of the stack in the DFT code, 10 runs (369 atoms): 240 to 764 s each on 16 vCPUs (Intel Xeon)."]}